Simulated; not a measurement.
{"formula": "Mg5In4Sn2", "space_group": "Pbam", "property": "Bader charges", "method": {"name": "r²SCAN, with Bader's analysis of the density", "program": "our DFT code", "known_error": "In our tests on over 100 crystals, our DFT code's and VASP's mean charges of an element differed by 0.01 e in the median, and by about 0.3 e at most, in perchlorates, where our DFT code's match a calculation with all the electrons."}, "notes": ["Sites are numbered by element in the order of the structure's list, and are given only where an element's atoms differ by 0.05 e or more.", "A Bader charge is not an oxidation state: in a salt it's usually smaller, and in an alloy it also counts how the atoms share the space.", "Our own script averages the atoms' charges, and gives any maximum of the density on a bond between two like atoms of a non-metal or metalloid to those atoms.", "Electrons between the atoms, as in an electride, count as an atom's unless the density has a maximum there.", "The values leave out spin–orbit coupling."], "values": {"mean_charges_e": {"Mg": 1.46, "In": -1.09, "Sn": -1.47}, "charges_of_unlike_sites_e": {"In1": -1.03, "In2": -1.14}, "mean_basin_volumes_Å3": {"Mg": 8.3, "In": 35.1, "Sn": 40.7}}, "structure": {"cell": {"a": 7.077, "b": 17.01, "c": 4.378}, "sites": [["Mg", "2a", 0, 0, 0], ["Mg", "4g", 0.0996, 0.4133, 0], ["Mg", "4g", 0.1974, 0.1855, 0], ["In", "4h", 0.0984, 0.8776, 0.5], ["In", "4h", 0.1967, 0.5454, 0.5], ["Sn", "4h", 0.0191, 0.2938, 0.5]], "relaxed_in": "r²SCAN", "starting_structure": "a calculated one from the Alexandria database"}, "ground_state": {"method": "r²SCAN", "program": "our DFT code", "energy_above_hull_meV_per_atom": 87, "magnetic_order": "none"}, "run_times": {"this_property": ["Our DFT code, r²SCAN single point with Bader charges (22 atoms, 160 k-points): 27 s on 16 vCPUs (Intel Xeon)."]}}